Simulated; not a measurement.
{"formula": "SrThP2", "space_group": "R-3m", "property": "orbital make-up of the electronic states", "method": {"name": "r²SCAN+rVV10, with Löwdin's projections of the states", "program": "our DFT code", "known_error": "In our tests on 61 crystals, our DFT code and VASP agreed within 0.05 eV on a centre and 1 point on a share nine times in ten, but another choice of orbitals often changes a share by 10 to 60% of itself, and typically moves a centre by 0.1 eV, or by 0.3 for an early metal's d and 0.7 for a metal's p."}, "notes": ["Our DFT code projects the states on free atoms' orbitals, made orthogonal by Löwdin's method, and our own script averages over energy, so counts and shares are approximate.", "A shell's centre is the mean energy of the middle 80% of its filled states, over all its element's atoms, and its marks are the means around their 10% and 90% points. Its count includes its share of the bonds, so a formally empty shell has one too.", "Energies are from the valence-band top, and states are counted down to −12 eV, or −17 for Th 6d and P 3p. A shell may have gaps between its marks, so its centre is a mean and needn't be a level. Weight in a distant band can pull a mark far out, and the centre too.", "The shares of the highest filled and the lowest empty state are means over any states that are degenerate with them. Those within 0.3 eV can differ, since a flatter band nearby can outweigh that state.", "In reality the 5f states of Th are much changed by spin–orbit coupling and by correlation, which are left out, so their figures are only a rough guide.", "The rest of the states lies in shells that aren't named, such as most elements' outer s, or in no orbital, as between the atoms. Most metals' empty p shells aren't projected on, so their neighbours' counts and shares take in part of that weight.", "The empty d shell of Sr is projected on for the shares, and not for the counts.", "The d shells of Sr and Th are wide enough to take in part of the neighbours' states, so their weight in the filled states can be too high.", "The f shell of Th is empty in the free atom, so its count is mixed in from other states, and its weight in the filled states depends much on the projection.", "r²SCAN puts the empty f levels of Th too low, so their share of the lowest empty states can be too high.", "These states are calculated without spin–orbit coupling, which would split Th 5f and Th 6d."], "caution": "The crystal's structure or ground state is in some doubt; see the notes after the results.", "structure": {"cell": {"a": 4.255, "c": 21.02}, "sites": [["Sr", "3a", 0, 0, 0], ["Th", "3b", 0, 0, 0.5], ["P", "6c", 0, 0, 0.2418]], "relaxed_in": "r²SCAN+rVV10", "starting_structure": "a calculated one from the Alexandria database"}, "values": {"filled_shells": {"Th 6d": {"electrons_per_atom": 2.5, "centre_eV": null, "lower_mark_eV": null, "upper_mark_eV": -0.9}, "Th 5f": {"electrons_per_atom": 0.5, "centre_eV": -0.86, "lower_mark_eV": -4.1, "upper_mark_eV": -0.3}, "P 3p": {"electrons_per_atom": 4.2, "centre_eV": -1.31, "lower_mark_eV": -2.5, "upper_mark_eV": -0.4}}, "shares_within_0.3_eV_of_the_valence_band_top_percent": {"P 3p": 72, "Th 5f": 16, "Sr 4d": 6, "Th 6d": 3, "the rest": 2}, "shares_within_0.3_eV_of_the_conduction_band_bottom_percent": {"Th 6d": 47, "Sr 4d": 37, "P 3p": 9, "Th 5f": 4, "the rest": 4}, "shares_of_the_highest_filled_state_percent": {"P 3p": 74, "Th 5f": 24, "the rest": 2}, "shares_of_the_lowest_empty_state_percent": {"Th 6d": 51, "Sr 4d": 41, "P 3p": 4, "the rest": 3}}, "ground_state": {"method": "r²SCAN+rVV10", "program": "our DFT code", "energy_above_hull_meV_per_atom": 0, "magnetic_order": "none"}, "notes_on_the_results": {"notes": ["Part of Th 6d lies far down, among the s bands, which pull its lower mark down to −8.8 eV, and can pull its centre too, which comes out at −2.52 eV, so neither is given as a value.", "The remaining notes are on the crystal's structure and ground state.", "At its size, the gap in r²SCAN+rVV10 is typically 20 to 40% too narrow, by our tests, and can be under half the real one."]}, "run_times": {"this_property": ["Our DFT code, r²SCAN+rVV10 single point with density of states, 2 runs (4 atoms, 8×8×8 k-mesh, 15×15×15 k-mesh for the density of states): 8 s each on 16 vCPUs (AMD EPYC).", "Of these, the runs added for the analysis of the shells (methods run: r²SCAN+rVV10) used 2.1 vCPU-minutes.", "Of these, the runs added for the analysis of the band edges (methods run: r²SCAN+rVV10) used 2.1 vCPU-minutes.", "A calculation may also rest on runs that weren't added for it."]}}